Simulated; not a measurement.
{"formula": "Tl2MoOF5", "space_group": "I4mm", "property": "relaxed structure and formation energy", "method": {"name": "r²SCAN+U+rVV10 (U = 2.7 eV on Mo)", "program": "our DFT code", "known_error": "On oxides and halides with a U in our tests, it missed measured formation enthalpies by 0.03 eV per atom and volumes by 2% on average; but in 131 F-rich crystals, r²SCAN+rVV10, mostly without a U, made every volume smaller than the measured one, by 6% on average. Its competing phases and elements may have used any of our builds. Put on one zero, their energies agreed within 0.13 meV per atom in nine of ten, but about one magnetic run in fifty ended in another state."}, "notes": ["A learned potential took the relaxation's first steps, and DFT finished it. No distortion of lower symmetry was looked for, except any that an order of spins or orbitals brings, so the crystal may be unstable against one.", "The values with spin–orbit coupling rest on a further run, with no atom moved and the spins started along c. All the others leave it out. In our tests on six compounds, our DFT code and VASP differed by 0.01 eV per atom on average in the coupling's effect on the formation energy.", "The hull is built from a list of measured and predicted phases of these elements, in the same method. Most of those were relaxed by a learned potential and then loosely by DFT, which in a few left the potential's cell as it was.", "The energies of the metals with a U, and of O₂, F₂ and Cl₂, each have a shift that is fitted to measured formation enthalpies.", "In our tests on fluorides of Cr and Co, the method favoured the metal's higher valence by about 0.2 eV per metal atom, which bears on the energy above the hull.", "A label such as F1 counts that element's sites, in the structure's order.", "The formation energy is relative to hcp Tl, Mo's fitted energy, O₂'s fitted energy and F₂'s fitted energy.", "Our list of phases has no other structure of this formula, so none was compared.", "r²SCAN+U+rVV10 can choose the wrong magnetic order, or give one to a crystal that really has none.", "A U can give moments to a compound with one d electron that really has none, as it does the metal SrVO₃, and VO₂, whose ions really pair."], "caution": "Some of these results are doubtful; see the notes after them.", "values": {"formation_energy_eV_per_atom": -2.301, "energy_above_hull_meV_per_atom": 18, "band_gap_eV": 2.61, "gap_is_direct": false, "least_direct_gap_eV": 2.81, "density_g_per_cm3": 6.56, "volume_Å3_per_atom": 17.31, "magnetic_order": "ferromagnetic", "kind_of_order_is_decided_in_this_method": false, "net_moment_μB_per_formula_unit": 1.0, "formation_energy_with_spin_orbit_eV_per_atom": -2.255, "band_gap_with_spin_orbit_eV": 2.58, "dimensions_of_bonding": 3, "is_polar": true, "nearest_neighbours_Å": {"Mo–O": 1.71, "Mo–F": 1.96, "Tl–F": 2.88}, "neighbours": {"Tl": "10 F (4 at 2.88, 2 at 3.01 and 4 at 3.19 Å)", "Mo": "1 O at 1.71 Å and 5 F (4 at 1.96 and 1 at 2.02 Å) [MoOF₅ octahedron, uneven bonds, angles 83 to 97°]", "O": "1 Mo at 1.71 Å", "F1": "1 Mo at 2.02 Å and 4 Tl at 3.01 Å", "F2": "1 Mo at 1.96 Å and 4 Tl (2 at 2.88 and 2 at 3.19 Å)"}, "shortest_distances_of_other_pairs_Å": {"Tl–O": 3.04, "Tl–Mo": 3.68}, "lowest_mixture_of_other_formulas": [{"formula": "Tl2MoF6", "space_group": "P-1", "share_of_atoms": 0.5, "formation_energy_eV_per_atom": -2.456, "structure_is_from": "OQMD"}, {"formula": "Tl2MoO2F4", "space_group": "Ama2", "share_of_atoms": 0.5, "formation_energy_eV_per_atom": -2.182, "structure_is_by_analogy": true}], "energy_above_that_mixture_meV_per_atom": 18}, "structure": {"cell": {"a": 6.021, "c": 8.596}, "sites": [["Tl", "4b", 0, 0.5, 0], ["Mo", "2a", 0, 0, 0.2529], ["O", "2a", 0, 0, 0.4514], ["F", "2a", 0, 0, 0.0179], ["F", "8c", 0.2289, 0.2289, 0.2249]], "relaxed_in": "r²SCAN+U+rVV10 (U = 2.7 eV on Mo)", "before_relaxation": {"source": "a calculated one from the Alexandria database", "space_group": "I4mm", "cell": {"a": 6.282, "c": 9.116}, "sites": [["Tl", "4b", 0, 0.5, 0], ["Mo", "2a", 0, 0, 0.235], ["O", "2a", 0, 0, 0.4263], ["F", "2a", 0, 0, 0.0103], ["F", "8c", 0.2237, 0.2237, 0.2084]]}}, "notes_on_the_results": {"notes": ["Another state ties with parallel spins, which are shown by convention.", "The lowest orders that were compared lie within 1 meV per magnetic atom of each other, so in this method the crystal would order only below about 10 K, if at all, unless other pairs of spins couple more strongly.", "Through its 10 F, Tl shares faces with 6 Tl and 2 Mo, edges with 2 Mo, and corners with 10 Tl. Through its 1 O and 5 F, Mo shares faces with 4 Tl, and edges with 4 Tl.", "The crystal's strongest bonds, judged by their lengths, formed layers before its relaxation, and now form a three-dimensional network. A bond that joins them, Tl–F, has shortened from 3.47 to 3.19 Å.", "The relaxed crystal is itself among the listed phases, one from Alexandria.", "The magnetic order is undecided, since the lowest states are too close to rank with confidence.", "The gap depends on the order: in r²SCAN+U+rVV10 and on the same k-points, another state, with opposed spins and no net moment, has a gap that is 0.13 eV wider.", "Occupations of the d shells' natural orbitals, out of 1 for each spin, with U = 2.7 eV on Mo: Mo, majority 0.98, 0.39, 0.35 × 2, 0.29 and minority 0.37, 0.30 × 2, 0.29, 0.16.", "The electrons with a U may settle in several states, and this is the lowest that a search found in this cell.", "The band gap is indirect, from the zone-boundary point k = (0, 0, 1) to Γ. Both edges of the gap belong to the majority spin. The least direct gap within one spin lies at Γ. Here k is in the reciprocal axes of the conventional cell.", "The gap in r²SCAN+U+rVV10 may be too narrow, but a U on Mo or W can also open a gap in a crystal that is really a metal."]}, "run_times": {"relaxation_and_ground_state": ["The learned potential PET-MAD, first guess at the structure, which DFT may not use (9 atoms): 12 s on 4 vCPUs (Intel Xeon).", "Our DFT code, r²SCAN+U+rVV10 single point, 9 runs: from 7 s (9 atoms, 75 k-points, light settings) to 16 s (18 atoms, 32 k-points, spin-polarised, light settings) on 4 vCPUs (AMD EPYC), summing to 93 s.", "Our DFT code, r²SCAN+U+rVV10 single point (18 atoms, 32 k-points, spin-polarised, light settings): 11 s on 16 vCPUs (AMD EPYC).", "Our DFT code, r²SCAN+U+rVV10 search for the lowest filling of the orbitals, 2 runs (9 atoms, 16 k-points, spin-polarised, light settings): 12 to 24 s each on 4 vCPUs (AMD EPYC).", "Our DFT code, r²SCAN+U+rVV10 relaxation (9 atoms, 75 k-points, spin-polarised, 9 steps): 39 s on 4 vCPUs (AMD EPYC).", "Our DFT code, r²SCAN+U+rVV10 relaxation, 2 runs (spin-polarised, 2 steps): 10 s (9 atoms, 6×6×6 k-mesh) and 13 s (18 atoms, 108 k-points) on 16 vCPUs.", "Our DFT code, r²SCAN+U+rVV10 single point with band energies (9 atoms, 6×6×6 k-mesh, bands at 60 k-points, spin-polarised): 11 s on 16 vCPUs (AMD EPYC).", "Our DFT code, r²SCAN+U+rVV10 single point with band energies, 2 runs (9 atoms, spin-polarised): 10 s (75 k-points, bands at 14 k-points) and 17 s (6×6×6 k-mesh, bands at 10 k-points) on 4 vCPUs (AMD EPYC).", "Our DFT code, r²SCAN+U+rVV10+SOC single point with band energies (9 atoms, 75 k-points, bands at 14 k-points): 10 s on 16 vCPUs (AMD EPYC).", "Together these used 28 vCPU-minutes."]}}